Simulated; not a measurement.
{"formula": "CoPtO2", "space_group": "R-3m", "property": "core-level binding energy in X-ray photoemission", "of": {"line": "Co 2p3/2"}, "method": {"name": "r²SCAN+U (U = 2.3 eV on Co) without the valence electrons' spin–orbit coupling, with a core electron lifted to the Fermi level on one atom in a supercell of 64 atoms, and the valence electrons relaxed (ΔSCF)", "program": "dft", "known_error": "We have set no line with a U against a measurement. Without one, r²SCAN's own energies in crystals with a gap were usually too high, by up to 1.3 eV for a 1s line and 3.8 for others."}, "notes": ["The energies are the calculation's own, with no measured line to set their scale. In the supercell, the DFT code's search for a lower state of the electrons was off. Satellites, vibrations and surfaces are left out."], "caution": "The crystal's structure or ground state is in some doubt; see the notes after the results.", "structure": {"cell": {"a": 2.825, "c": 17.808}, "sites": [["Co", "3a", 0, 0, 0], ["Pt", "3b", 0, 0, 0.5], ["O", "6c", 0, 0, 0.3879]], "relaxed_in": "r²SCAN+U (U = 2.3 eV on Co)", "starting_structure": "a calculated one from the Materials Project"}, "values": {"binding_energy_from_the_fermi_level_eV": 780.87, "counted_from": "the Fermi level"}, "ground_state": {"method": "r²SCAN+U", "program": "dft", "energy_above_hull_meV_per_atom": 0, "magnetic_order": "none"}, "notes_on_the_results": {"notes": ["The same calculation in plain r²SCAN gives 781.41 eV.", "The remaining notes are on the crystal's structure and ground state.", "The crystal comes out as a metal with its U, which suits insulators: a U favours moments, and an order of charges or orbitals that would open a gap can be missed."]}, "run_times": {"this_property": ["r²SCAN+U single point (4 atoms, 800 k-points): 5 s on 4 vCPUs (AMD EPYC).", "r²SCAN+U ΔSCF core-level binding energy from a ground state and a spin-polarised core-hole run (64 atoms, 50 k-points): 3.2 min on 16 vCPUs (AMD EPYC).", "r²SCAN single point (4 atoms, 800 k-points): 5 s on 4 vCPUs (AMD EPYC).", "r²SCAN ΔSCF core-level binding energy from a ground state and a spin-polarised core-hole run (64 atoms, 50 k-points): 2.2 min on 16 vCPUs (AMD EPYC).", "Together these used 87 vCPU-minutes."]}}